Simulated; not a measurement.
{"title": "On bare monoclinic HfO₂(-111), one Hf atom takes 4 hfac", "sort": "removal by an acid", "process": "A model of a step in thermal atomic layer etching. Materials and reagents are varied systematically, so this pair needn't be a known or workable etch.", "surface": "bare monoclinic HfO₂(-111). The reacting atom is one of the top Hf atoms, chosen for its low coordination. It starts with 6 O as neighbours.", "notation": "Each energy is that of its equation's right side less the left, so it's negative where energy is released. What isn't in square brackets is a gas. hfac is hexafluoroacetylacetonate.", "series": [{"series": "On oxides, a metal atom takes 4 hfac", "what_changes": "the surface", "here": "bare monoclinic HfO₂(-111)"}, {"series": "On bare monoclinic HfO₂(-111), one Hf atom takes 4 of an anionic ligand", "what_changes": "the ligand", "here": "hfac"}, {"series": "On bare monoclinic HfO₂(-111), one Hf atom takes one hfac after another", "what_changes": "their number", "here": 4}, {"series": "On oxides, a metal atom takes as many hfac as its valence", "what_changes": "the surface", "here": "bare monoclinic HfO₂(-111)"}], "method": {"slab": "The slab was cut from the bulk crystal, with 3 trilayers, of which the lowest is held. Its back is bare and relaxed. For this record DFT relaxed all but the 36 held atoms of the slab's 108 (Hf₃₆O₇₂), in a periodic cell of 11.87 by 12.09 Å at 114° (1.31 nm²) that is 27.5 Å high.", "dft": "Plane-wave PAW DFT in our DFT code, with a cutoff of 570 eV (around which the plane waves fade out), the Γ point alone, Gaussian smearing of 0.02 eV and a dipole correction. Each gas is one molecule in a box, at the same cutoff. Structures were converged on r²SCAN+rVV10's own forces, to 0.03 eV/Å unless a doubt says otherwise, by our optimiser, in which a learned potential only chooses the next point. Each energy is then a single point with a search for lower electronic states, magnetic ones included. The values in HSE06-D3(BJ), rev-vdW-DF2, RPBE and ωB97M-V are such single points on r²SCAN+rVV10's structures, and not those methods' own minima or saddles. RPBE has no dispersion term, so can put a state that dispersion binds, as it does a large adsorbed molecule, far too high.", "search": "Each changed surface was searched with the potential PET-MAD-S 1.6, learned from r²SCAN without spin, with D3(BJ) added, in 528 relaxations from random starts, short hot dynamics, ligands placed anew, hops of anions and hops of protons. Only forms in which every ligand is whole and bonded to the reacting atom, and no other metal atom has moved by over 1.6 Å, were counted. Those counts include a deeper search, from new starts and with more moves of anions, for the surface with 3 hfac on its Hf atom and 3 H on its O atoms, the surface with 4 hfac on its Hf atom and 4 H on its O atoms and the surface without its Hf atom and with 4 H in its place. The vacancy was also searched without the limit on moves, which gained 0.1 eV at most. More starts were then made from these states' forms and their relatives' (with other ligands, or more or fewer, on this slab or a like one), and most were first relaxed and ranked with a second learned potential. Such a start led DFT to the given form of [the surface with 3 hfac on its Hf atom and 3 H on its O atoms] and [the surface with 4 hfac on its Hf atom and 4 H on its O atoms]. This record's counts and times leave out that ranking, and the starts that weren't kept. Molecules' shapes and spins were searched with the learned potential OrbMol-v2. DFT relaxed the lowest one or few of each, and its own lowest is given. A lower form may exist.", "crystal": "The bulk crystal is HfO₂ in the space group P2_1/c, relaxed in r²SCAN+rVV10, with a 4×4×4 mesh of k-points."}, "known_errors": ["This sort missed our check against whether acetylacetone etches oxide powders continuously, a little or not at all, which tests only an order. Over 9 cases, the energy of an atom's whole removal from one flat face in r²SCAN+rVV10 put 7 of 20 like pairs (35%) in the measured order, where the mark was 75% and chance gives 50%. So these energies alone don't tell which oxides an acid etches. No other acid was tested. Split afterwards, 4 of 6 pairs of one valence were right, but only 3 of the other 14. The likely reason is that these energies lack the entropy of the gas that is used up, and so favour a metal that takes more ligands.", "A search with twice the effort and another seed led DFT to a form of one of the changed surfaces over 0.1 eV lower in 11 of 46 repeated cases (by up to 1.33 eV). Those repeats were made without any deeper search. On halides, slabs with 1.5 to 2.1 times the atoms changed 12 cases' energies by 0.076 eV on average (2.1% of their mean size), and by at most 0.22. VASP, on the same structures and where it found the same total moments, changed 26 cases' energies by 0.035 eV on average (1.3% of their mean size), and by at most 0.18. A finer k-mesh changed 24 cases' energies by 0.007 eV on average (0.2% of their mean size), and by at most 0.08.", "With two or more ligands on the atom, one search alone can miss a far lower form. ", "Molecules and crystals passed our check of the changes between like cases, against measured or tabulated enthalpies, which include the vibrations that these energies lack. r²SCAN+rVV10's mean errors, with their shares of the enthalpies' mean size, were 0.17 eV (5%) for 19 sublimations of halides, 0.10 eV (9%) for 13 gaseous dimers and adducts, 0.31 eV (33%) for 9 gas reactions that each exchange two to four F for Cl (half of it from InF₃ alone) and 0.33 eV (35%) for 4 reactions that form gaseous acetylacetonates. In the first two groups its values mostly lie above the enthalpies. On r²SCAN+rVV10's structures the four shares were 4, 8, 50 and 52% in HSE06-D3(BJ); 11, 10, 39 and 46% in rev-vdW-DF2; 43, 42, 41 and 53% in RPBE; 4, 5, 35 and 24% in ωB97M-V.", "Energies are electronic ones, extrapolated to no smearing, with no zero-point, thermal or entropy terms and no spin–orbit coupling. They hold for this slab and coverage, and the slab's size wasn't varied for this case.", "These are differences between minima. No barrier was calculated, nor any decomposition of the ligands, and each gas is the one written molecule, though some would condense or form larger ones."], "doubts": ["Some of these results are doubtful; see the notes after them."], "values": [{"quantity": "energy to take up the last ligand from its acid", "definition": "[the surface with 3 hfac on its Hf atom and 3 H on its O atoms] + Hhfac → [the surface with 4 hfac on its Hf atom and 4 H on its O atoms]", "eV": {"r²SCAN+rVV10": -1.63, "HSE06-D3(BJ)": -1.18, "rev-vdW-DF2": -1.2, "RPBE": 0.67, "ωB97M-V": -1.63}, "agreement": "The 4 methods with dispersion agree on the sign, and span 0.45 eV, or 28% of r²SCAN+rVV10's value. RPBE, without dispersion, has the opposite sign to r²SCAN+rVV10."}, {"quantity": "energy for the atom to leave with its ligands", "definition": "[the surface with 4 hfac on its Hf atom and 4 H on its O atoms] → [the surface without its Hf atom and with 4 H in its place] + Hf(hfac)₄", "eV": {"r²SCAN+rVV10": 4.43, "HSE06-D3(BJ)": 3.86, "rev-vdW-DF2": 3.1, "RPBE": -2.13, "ωB97M-V": 4.55}, "agreement": "The 4 methods with dispersion agree on the sign, and span 1.45 eV, or 33% of r²SCAN+rVV10's value. RPBE, without dispersion, has the opposite sign to r²SCAN+rVV10."}, {"quantity": "energy of the whole removal from this site", "definition": "[the starting surface] + 4 Hhfac → [the surface without its Hf atom and with 4 H in its place] + Hf(hfac)₄", "eV": {"r²SCAN+rVV10": -3.21, "HSE06-D3(BJ)": -2.63, "rev-vdW-DF2": -2.74, "RPBE": -1.43, "ωB97M-V": -3.19}, "agreement": "The 4 methods with dispersion agree on the sign, and span 0.58 eV, or 18% of r²SCAN+rVV10's value. RPBE, without dispersion, has the same sign as r²SCAN+rVV10."}, {"quantity": "energy of the whole removal from the bulk crystal", "definition": "[one Hf atom's share of the bulk crystal] + 4 Hhfac → Hf(hfac)₄ + 2 H₂O", "eV": {"r²SCAN+rVV10": -0.71, "HSE06-D3(BJ)": -0.27, "rev-vdW-DF2": -0.57, "RPBE": -0.11, "ωB97M-V": -0.74}, "agreement": "The 4 methods with dispersion agree on the sign, and span 0.47 eV, or 66% of r²SCAN+rVV10's value. RPBE, without dispersion, has the same sign as r²SCAN+rVV10."}], "notes": ["In the search for the surface with 3 hfac on its Hf atom and 3 H on its O atoms, the learned potential met a form 1.74 eV below the given one, in which a ligand was no longer bonded to the reacting atom, and which DFT didn't calculate. That form was passed over, so the state may be metastable.", "With 3 hfac, 1 proton lies under the surface, and no way there was calculated. So that state's energy isn't that of binding on top.", "With 3 hfac, a ligand is mainly bonded to a neighbouring Hf atom.", "With 4 hfac, 1 proton lies under the surface, and no way there was calculated. So that state's energy isn't that of binding on top.", "With 4 hfac, the Hf atom has moved 4.2 Å from its site, and is already partly removed."], "states": {"about": "All of these are r²SCAN+rVV10's, unless a key names another method. An atom's number is its place in the cell, and a bonded neighbour is any atom within about 1.3 times the sum of the covalent radii. A slab's gap and edges are those of the whole thin slab at its k-points, surface states and underside included, so they aren't the material's own. Where a molecule has no bound empty level, its LUMO is a state of its box. The dipole is the whole cell's, and is positive where its positive end is on top. Numbers differ from state to state. Positions are those of the reacting atom, its ligands and their bonded neighbours, or of the atoms around a vacancy, with the vacuum along +z.", "each": [{"state": "the starting surface", "formula": "Hf₃₆O₇₂", "bonded_neighbours_Å": {"Hf99": "O106 1.97, O75 1.99, O96 2.11, O78 2.24, O102 2.26, O105 2.26"}, "bonds_that_tie_it_to_the_surface_Å": {"Hf99": [1.97, 1.99, 2.11, 2.24, 2.26, 2.26]}, "bader_charges_e": {"Hf99": 2.69}, "gap_eV": {"r²SCAN+rVV10": 4.56, "HSE06-D3(BJ)": 5.67}, "band_edges_from_the_vacuum_eV": {"r²SCAN+rVV10": {"highest_filled": -6.86, "lowest_empty": -2.3}, "HSE06-D3(BJ)": {"highest_filled": -7.54, "lowest_empty": -1.87}}, "dipole_e_Å": 0.0}, {"state": "the surface with 3 hfac on its Hf atom and 3 H on its O atoms", "formula": "Hf₃₆C₁₅H₆O₇₈F₁₈", "other_starts_relaxed_by_dft_lie_higher_by_eV": [0.34, 0.47, 0.47, 0.58], "bonded_neighbours_Å": {"Hf99": "O106 1.91, O96 1.96, O138 2.14, O105 2.21, O124 2.21, O126 2.48", "H109": "O75 0.97", "H110": "O108 0.97", "H111": "O102 0.97"}, "bonds_that_tie_it_to_the_surface_Å": {"Hf99": [1.91, 1.96, 2.21]}, "ligands'_bonds_to_metal_atoms_Å": ["hfac: O112–Hf89 2.16, O124–Hf99 2.21", "hfac: O126–Hf88 2.52, O126–Hf99 2.48, O138–Hf99 2.14", "hfac: O140–Hf90 2.27, O152–Hf93 2.27, O152–Hf99 2.83"], "rise_from_its_starting_place_Å": 1.52, "bader_charges_e": {"Hf99": 2.69, "O112": -1.24, "O124": -1.23, "O126": -1.25, "O138": -1.23, "O140": -1.26, "O152": -1.26, "sum over the ligands": -2.43}, "gap_eV": {"r²SCAN+rVV10": 2.3, "HSE06-D3(BJ)": 3.36}, "dipole_e_Å": 0.29}, {"state": "the surface with 4 hfac on its Hf atom and 4 H on its O atoms", "formula": "Hf₃₆C₂₀H₈O₈₀F₂₄", "other_starts_relaxed_by_dft_lie_higher_by_eV": [0.62, 0.89, 1.05, 1.19], "bonded_neighbours_Å": {"Hf99": "O108 1.96, O105 2.04, O141 2.10, O155 2.12, O113 2.12, O139 2.14", "H109": "O106 0.96", "H110": "O102 0.98", "H111": "O75 0.97", "H112": "O96 0.99"}, "bonds_that_tie_it_to_the_surface_Å": {"Hf99": [1.96, 2.04]}, "ligands'_bonds_to_metal_atoms_Å": ["hfac: O113–Hf99 2.12, O125–Hf89 2.26", "hfac: O127–Hf98 2.23, O139–Hf99 2.14", "hfac: O141–Hf99 2.10, O153–Hf91 2.25", "hfac: O155–Hf99 2.12, O167–Hf90 2.26"], "rise_from_its_starting_place_Å": 2.32, "bader_charges_e": {"Hf99": 2.75, "O113": -1.24, "O125": -1.23, "O127": -1.22, "O139": -1.26, "O141": -1.26, "O153": -1.21, "O155": -1.27, "O167": -1.24, "sum over the ligands": -3.17}, "gap_eV": {"r²SCAN+rVV10": 2.26, "HSE06-D3(BJ)": 3.33}, "band_edges_from_the_vacuum_eV": {"r²SCAN+rVV10": {"highest_filled": -6.47, "lowest_empty": -4.21}, "HSE06-D3(BJ)": {"highest_filled": -7.18, "lowest_empty": -3.85}}, "dipole_e_Å": 0.28}, {"state": "Hhfac", "formula": "C₅H₂O₂F₆", "bonded_neighbours_Å": {"H1": "O14 1.01"}, "bader_charges_e": {"H1": 0.65, "O14": -1.16}}, {"state": "the surface without its Hf atom and with 4 H in its place", "formula": "Hf₃₅H₄O₇₂", "other_starts_relaxed_by_dft_lie_higher_by_eV": [0.09, 0.2], "bonded_neighbours_Å": {"H108": "O96 0.98", "H109": "O75 0.97", "H110": "O105 0.96", "H111": "O107 0.96", "O75": "H109 0.97, Hf54 2.10, Hf82 2.17", "O105": "H110 0.96, Hf82 2.00", "O78": "Hf89 2.06, Hf57 2.10, Hf84 2.11", "O96": "H108 0.98, Hf88 2.06, Hf93 2.27", "O104": "Hf93 1.97, Hf84 1.97", "O101": "Hf89 2.02, Hf92 2.03"}, "gap_eV": {"r²SCAN+rVV10": 4.55, "HSE06-D3(BJ)": 5.66}, "dipole_e_Å": 0.05}, {"state": "Hf(hfac)₄", "formula": "HfC₂₀H₄O₈F₂₄", "bonded_neighbours_Å": {"Hf1": "8 O at 2.14 to 2.18"}, "bader_charges_e": {"Hf1": 2.82, "O2": -1.21, "O14": -1.21, "O16": -1.21, "O28": -1.21, "O30": -1.21, "O42": -1.21, "O44": -1.21, "O56": -1.21}, "homo_lumo_gap_eV": {"r²SCAN+rVV10": 3.03, "HSE06-D3(BJ)": 3.87}}, {"state": "H₂O", "formula": "H₂O", "bonded_neighbours_Å": {"H1": "O2 0.96"}, "bader_charges_e": {"H1": 0.57, "O2": -1.14}}]}, "notes_on_the_results": {"doubts": ["In the surface with 3 hfac on its Hf atom and 3 H on its O atoms the ligands come within 2.7 Å of their periodic images, so its energy is that of a crowded layer.", "In the surface with 4 hfac on its Hf atom and 4 H on its O atoms the ligands come within 2.5 Å of their periodic images, so its energy is that of a crowded layer."]}, "run_times": ["r²SCAN+rVV10 relaxation in our DFT code, with the learned potential PET-MAD choosing the steps, 17 runs (108 to 168 atoms): 40 to 205 s each on 16 vCPUs (AMD EPYC, AMD EPYC 9755).", "r²SCAN+rVV10 single point in our DFT code, with a search for lower electronic states, 17 runs (108 to 168 atoms): 88 to 598 s each on 16 vCPUs (AMD EPYC, AMD EPYC 9755).", "search for low forms with the learned potential PET-MAD and D3(BJ), 9 runs (111 to 168 atoms): 1,664 to 5,054 s each on 16 vCPUs (AMD EPYC, Intel Xeon).", "search for low forms with the learned potential PET-MAD and D3(BJ), 3 runs (108 to 138 atoms): 1,807 to 3,910 s each on 32 vCPUs (AMD EPYC).", "rev-vdW-DF2 single point in our DFT code, with a search for lower electronic states, 5 runs (108 to 168 atoms): 42 to 185 s each on 16 vCPUs (AMD EPYC, AMD EPYC 9755).", "RPBE single point in our DFT code, with a search for lower electronic states, 5 runs (108 to 168 atoms): 43 to 139 s each on 16 vCPUs (AMD EPYC, AMD EPYC 9755).", "HSE06-D3(BJ) single point in our DFT code, with a search for lower electronic states, 3 runs (108 to 111 atoms): 19 to 24 s each on one H200.", "ωB97M-V single point in our DFT code, with a search for lower electronic states, 3 runs (108 to 111 atoms): 45 to 53 s each on one H200.", "HSE06-D3(BJ) single point in our DFT code, with a search for lower electronic states, 2 runs (153 to 168 atoms): 24 to 25 s each on one H100.", "ωB97M-V single point in our DFT code, with a search for lower electronic states, 2 runs (153 to 168 atoms): 57 to 60 s each on one H100.", "search for a molecule's low forms with the learned potential OrbMol-v2, 3 runs (3 to 57 atoms): 8 to 1,198 s each on 8 vCPUs (AMD EPYC).", "r²SCAN+rVV10 relaxation of a molecule in our DFT code, with the learned potential OrbMol-v2 choosing the steps, 3 runs (3 to 57 atoms): 14 to 90 s each on 16 vCPUs (AMD EPYC).", "r²SCAN+rVV10 single point of a molecule in our DFT code, with a search for lower electronic states, 2 runs (15 to 57 atoms): 29 to 119 s each on 16 vCPUs (AMD EPYC).", "rev-vdW-DF2 single point of a molecule in our DFT code, with a search for lower electronic states, 2 runs (15 to 57 atoms): 20 to 66 s each on 16 vCPUs (AMD EPYC).", "RPBE single point of a molecule in our DFT code, with a search for lower electronic states, 2 runs (15 to 57 atoms): 13 to 42 s each on 16 vCPUs (AMD EPYC).", "HSE06-D3(BJ) single point of a molecule in our DFT code, with a search for lower electronic states, 2 runs (15 to 57 atoms): 19 to 21 s each on one H200.", "ωB97M-V single point of a molecule in our DFT code, with a search for lower electronic states (15 atoms): 22 s on one H200.", "ωB97M-V single point of a molecule in our DFT code, with a search for lower electronic states (57 atoms): 55 s on one H100.", "r²SCAN+rVV10 single point of a molecule in our DFT code, with a search for lower electronic states (3 atoms): 32 s on 8 vCPUs (AMD EPYC).", "rev-vdW-DF2 single point of a molecule in our DFT code, with a search for lower electronic states (3 atoms): 18 s on 8 vCPUs (AMD EPYC).", "RPBE single point of a molecule in our DFT code, with a search for lower electronic states (3 atoms): 11 s on 8 vCPUs (AMD EPYC).", "HSE06-D3(BJ) single point of a molecule in our DFT code, with a search for lower electronic states (3 atoms): 20 s on 8 vCPUs (AMD EPYC).", "ωB97M-V single point of a molecule in our DFT code, with a search for lower electronic states (3 atoms): 66 s on 8 vCPUs (AMD EPYC).", "r²SCAN+rVV10 single point of the bulk crystal in our DFT code, with a search for lower electronic states (12 atoms): 11 s on 16 vCPUs (AMD EPYC).", "rev-vdW-DF2 single point of the bulk crystal in our DFT code, with a search for lower electronic states (12 atoms): 7 s on 16 vCPUs (AMD EPYC).", "RPBE single point of the bulk crystal in our DFT code, with a search for lower electronic states (12 atoms): 6 s on 16 vCPUs (AMD EPYC).", "HSE06-D3(BJ) single point of the bulk crystal in our DFT code, with a search for lower electronic states (12 atoms): 18 s on one H100.", "ωB97M-V single point of the bulk crystal in our DFT code, with a search for lower electronic states (12 atoms): 25 s on one H200."]}